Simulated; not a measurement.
{"material": "P6/mmm ThNi₂(10-10) on Cmcm Zr₃AlN(001)", "family": "joints between two conductors", "design": {"substrate": "Zr3AlN", "film": "ThNi2", "fit": 1}, "method": "One abrupt interface between two stoichiometric slabs in vacuum, at 0 K, with the film strained to the substrate. Indices are on the axes of each space group's standard setting. Each crystal was relaxed beforehand in r²SCAN+rVV10 in VASP. The learned potential PET-MAD ranked its faces and endings, and with D3 chose the arrangement, and but for magnetic metals and some other magnets set the film's thinning and inner displacements and each slab's far face, which DFT holds as they are. r²SCAN+rVV10 in our DFT code (PAW, 480 eV, dipole correction) relaxed up to 6 Å on each side of the interface, and the same atoms of each slab alone, for up to three pairs of endings. The values are those of the pair with the highest work of separation less the cost of its two cuts, which is the potential's less what the bare slabs gain in DFT.", "check_against_measurements": {"summary": "The works were compared with published values for 30 pairs. The 6 pairs of solid elements, whose values rest on estimated surface energies, were 0.27 J/m² off (root mean square), but the 24 of a metal on a carbide, nitride or boride, mostly measured as liquid drops and then raised by 28% (the median by which the solid metals' calculated surface energies exceed their liquids' measured surface tensions), were 1.3 J/m² too high on average, and their differences hardly beat predicting none (1.15 against 1.26 J/m²). The work functions of 41 faces, nearly all of elements, were 0.31 eV off, and 0.11 eV too low on average. Works between other compounds, and the distance, are unchecked. About a fifth of the library was added after this comparison: most of its magnets, ordered alloys and semimetals, every crystal of over 24 atoms, and those with Pr, Nd or a noble gas.", "properties": {"work of separation": {"bar": "missed, with an error in a change of 1.18 J/m², against a bar of 0.45 and 1.44 for predicting no change", "least_change_taken_as_resolved": "1.45 J/m²"}, "contact potential": {"bar": "missed, with an error in a change of 0.41 eV, against a bar of 0.30 and 0.82 for predicting no change", "least_change_taken_as_resolved": "0.45 eV"}}}, "warnings": ["Nothing tests how far the two crystals would react in time, or whether this interface could be grown. Other faces, endings or oxygen contents can give very different values."], "caution": "Some of these results are doubtful; see the notes after them.", "substrate": {"formula": "Zr3AlN", "space_group": "Cmcm", "lattice_lengths_A": [3.361, 11.527, 8.983], "face": "(001)", "cells_in_the_ending": 1, "outer_planes_before_relaxing": "ZrAl, Zr at 1.9 Å, N at 2.2 Å, Zr at 2.6 Å", "on_the_relaxed_bare_face": "each element's outermost atom lies at a depth of 0.0 Å for Al, 0.2 Å for Zr and 2.3 Å for N", "bare_work_function_eV": 3.94}, "film": {"formula": "ThNi2", "space_group": "P6/mmm", "lattice_lengths_A": [4.066, 4.066, 3.759], "face": "(10-10)", "cells_in_the_ending": 1, "outer_planes_before_relaxing": "Ni, Ni at 1.2 Å, Th at 2.3 Å", "on_the_relaxed_bare_face": "each element's outermost atom lies at a depth of 0.0 Å for Ni and 1.8 Å for Th", "note": "The lattice lengths are the unstrained crystal's, and the bare levels the strained film's.", "bare_work_function_eV": 4.8}, "fit": "6 cells of ThNi₂(10-10) on 5 of Zr₃AlN(001), with [0001] along [310], in 96.9 Å² and 147 atoms; the film is strained by +4.8% and +0.8% in the plane and −4.3% along its normal", "values": {"work_of_separation_J_per_m2": 4.46, "shortest_distance_across_A": 2.34, "contact_potential_eV": 0.86}, "standard_errors": {}, "definitions": {"work_of_separation_J_per_m2": "The energy to part the interface into two relaxed slabs, with the film still strained.", "shortest_distance_across_A": "The shortest distance between an atom of the substrate and one of the film.", "contact_potential_eV": "The film's work function less the substrate's, on the bare faces that join."}, "search": ["the learned potential PET-MAD, with D3's dispersion, relaxed 48 placings of 6 pairs of endings, and has a work of separation of 4.42 J/m² for this one", "Zr₃AlN ends, before relaxing and in one cell of its face, in ZrAl, Zr at 1.9 Å, N at 2.2 Å, Zr at 2.6 Å", "ThNi₂ ends, before relaxing and in one cell of its face, in Ni, Ni at 1.2 Å, Th at 2.3 Å"], "other_endings": ["in the same DFT with ThNi₂ ending in Ni, Th at 1.2 Å, Ni at 2.3 Å, which ranks 0.65 J/m² behind: contact potential +0.30 eV and work of separation 3.76 J/m², with a bare work function of 4.24 eV for ThNi₂ and Ni–Al nearest across (its joined cell's furthest atom, of Ni, moved 1.60 Å; less sure, for a rearranged joined cell)", "in the same DFT with Zr₃AlN ending in Zr, N at 0.4 Å, Zr at 0.8 Å, ZrAl at 2.6 Å, which ranks 0.67 J/m² behind: contact potential +1.25 eV and work of separation 3.78 J/m², with a bare work function of 3.55 eV for Zr₃AlN and Ni–N nearest across (its joined cell's furthest atom, of Ni, moved 2.03 Å; less sure, for a rearranged joined cell, a rearranged bare slab and a slab that may have changed form)"], "bonding": "shortest distance across 2.34 Å (Ni–Al, the film's atom first); contacts within 1.17 times their covalent radii and 0.7 Å of both atoms' shortest: Ni–Al 20.6 per nm² at 2.34–2.73 Å, Ni–Zr 25.8 per nm² at 2.47–2.99 Å, Th–Al 2.1 per nm² at 3.18–3.19 Å", "structure": {"cell_A": [[5.042, 5.763, 0.0], [-11.764, 5.763, 0.0], [0.0, 0.0, 38.4]], "symbols": "Zr N Zr Zr Al Zr N Zr Zr Al Zr N Zr Zr Al Zr N Zr Zr Al Zr N Zr Zr Al Zr N Zr Zr Al Zr N Zr Zr Al Zr N Zr Zr Al Zr N Zr Zr Al Zr N Zr Zr Al Zr N Zr Zr Al Zr N Zr Zr Al Zr N Zr Zr Al Zr N Zr Zr Al Zr N Zr Zr Al Th Ni Ni Th Ni Ni Th Ni Ni Th Ni Ni Th Ni Ni Th Ni Ni Th Ni Ni Th Ni Ni Th Ni Ni Th Ni Ni Th Ni Ni Th Ni Ni Th Ni Ni Th Ni Ni Th Ni Ni Th Ni Ni Th Ni Ni Th Ni Ni Th Ni Ni Th Ni Ni Th Ni Ni Th Ni Ni Th Ni Ni Th Ni Ni", "substrate_atoms": 75, "positions_from_the_learned_potential_A": [[-5.04, 10.04, 6.98], [-8.41, 5.65, 7.21], [-6.73, 7.15, 7.66], [-6.72, 10.97, 9.54], [-5.04, 8.64, 9.48], [-6.72, 7.23, 11.37], [-8.4, 5.76, 11.75], [-5.04, 10.06, 12.13], [-5.04, 6.32, 13.99], [-6.74, 8.63, 14.0], [-5.06, 10.05, 15.85], [-8.4, 5.76, 16.17], [-6.75, 7.25, 16.61], [-6.66, 11.08, 18.49], [-5.08, 8.53, 18.72], [-6.72, 4.28, 6.98], [-5.05, 5.65, 7.21], [-3.36, 7.15, 7.66], [-8.4, 5.21, 9.54], [-1.68, 8.64, 9.48], [-3.36, 7.23, 11.37], [-5.04, 5.76, 11.75], [-6.72, 4.3, 12.13], [-1.69, 6.28, 13.98], [-3.36, 8.62, 13.98], [-6.7, 4.3, 15.81], [-5.05, 5.78, 16.22], [-3.35, 7.22, 16.61], [-8.4, 5.09, 18.33], [-1.55, 8.66, 18.34], [-3.36, 4.28, 6.98], [-1.69, 5.65, 7.21], [-0.0, 7.15, 7.66], [-5.04, 5.21, 9.54], [-3.36, 2.88, 9.48], [-0.0, 7.23, 11.37], [-1.68, 5.76, 11.75], [-3.36, 4.3, 12.13], [1.7, 6.29, 13.99], [-5.03, 2.84, 13.97], [-3.39, 4.29, 15.86], [-1.69, 5.72, 16.2], [-0.03, 7.18, 16.52], [-5.12, 5.43, 18.49], [-3.62, 2.8, 18.68], [3.36, 4.28, 6.98], [-6.73, 11.42, 7.21], [-10.09, 7.15, 7.66], [1.68, 5.21, 9.54], [-8.4, 8.64, 9.48], [-10.08, 7.23, 11.37], [0.0, 0.0, 11.75], [3.36, 4.3, 12.13], [-8.4, 6.3, 13.97], [1.7, 2.87, 13.99], [3.37, 4.32, 15.89], [0.0, 0.02, 16.24], [-10.05, 7.23, 16.58], [1.63, 5.44, 18.47], [-8.5, 8.8, 18.55], [-0.0, 4.28, 6.98], [1.67, 5.65, 7.21], [-1.68, 1.39, 7.66], [-1.68, 5.21, 9.54], [0.0, 2.88, 9.48], [-1.68, 1.46, 11.37], [1.68, 5.76, 11.75], [-0.0, 4.3, 12.13], [0.0, 0.55, 13.99], [-1.69, 2.86, 14.0], [0.02, 4.27, 15.86], [1.69, 5.78, 16.22], [-1.67, 1.52, 16.65], [-1.66, 4.98, 18.39], [0.26, 2.8, 18.69], [-3.41, 6.5, 31.42], [-6.21, 6.49, 30.76], [-4.66, 5.05, 29.5], [-4.95, 7.93, 28.29], [-7.75, 7.93, 27.16], [-6.21, 6.49, 26.14], [-3.41, 6.49, 24.98], [-6.18, 6.43, 23.83], [-4.81, 4.83, 22.49], [-4.81, 7.62, 21.75], [-7.0, 9.07, 20.48], [-7.04, 7.04, 19.38], [-0.33, 3.62, 31.42], [-3.13, 3.61, 30.76], [-1.58, 2.17, 29.5], [-1.87, 5.05, 28.29], [-4.67, 5.05, 27.16], [-3.13, 3.61, 26.14], [-0.32, 3.61, 24.98], [-3.14, 3.69, 23.84], [-1.44, 2.33, 22.71], [-1.83, 5.42, 21.93], [-5.72, 3.6, 20.46], [-3.62, 4.66, 20.33], [-9.01, 6.5, 31.42], [-0.04, 0.73, 30.76], [-10.26, 5.05, 29.5], [1.22, 2.17, 28.29], [-1.59, 2.17, 27.16], [-0.05, 0.73, 26.14], [-9.01, 6.49, 24.98], [-0.04, 0.72, 23.81], [-5.44, 10.56, 22.77], [1.23, 2.07, 21.69], [-1.55, 3.18, 20.43], [-1.65, 1.26, 19.34], [-5.93, 3.62, 31.42], [-3.69, 9.37, 30.76], [-2.14, 7.93, 29.5], [-7.47, 5.05, 28.29], [-10.27, 5.05, 27.16], [-3.69, 9.37, 26.14], [-5.93, 3.61, 24.98], [-3.62, 9.28, 23.79], [-1.9, 8.2, 22.33], [-7.63, 5.32, 21.77], [-9.69, 6.94, 19.43], [-5.05, 10.45, 20.44], [2.19, 6.5, 31.42], [-0.6, 6.49, 30.76], [0.94, 5.05, 29.5], [-4.39, 2.17, 28.29], [-2.15, 7.93, 27.16], [-0.61, 6.49, 26.14], [2.2, 6.49, 24.98], [-0.56, 6.65, 23.85], [0.93, 4.93, 22.81], [-4.0, 1.98, 21.73], [-3.02, 9.0, 20.21], [-3.07, 6.89, 19.32], [-6.49, 9.38, 31.42], [2.48, 3.61, 30.76], [-7.74, 7.93, 29.5], [3.74, 5.05, 28.29], [0.94, 5.05, 27.16], [2.48, 3.61, 26.14], [-6.49, 9.37, 24.98], [2.53, 3.49, 23.83], [-7.64, 8.01, 22.56], [3.53, 5.18, 21.7], [-0.39, 6.96, 19.49], [0.38, 4.66, 20.48]], "relaxed_positions_A": [[-5.04, 10.04, 6.98], [-8.41, 5.65, 7.21], [-6.73, 7.15, 7.66], [-6.72, 10.97, 9.54], [-5.04, 8.64, 9.48], [-6.72, 7.23, 11.37], [-8.4, 5.76, 11.75], [-5.04, 10.06, 12.13], [-5.05, 6.29, 13.99], [-6.74, 8.62, 14.0], [-5.07, 10.04, 15.86], [-8.41, 5.76, 16.2], [-6.76, 7.27, 16.62], [-6.68, 11.0, 18.5], [-5.08, 8.51, 18.7], [-6.72, 4.28, 6.98], [-5.05, 5.65, 7.21], [-3.36, 7.15, 7.66], [-8.4, 5.21, 9.54], [-1.68, 8.64, 9.48], [-3.36, 7.23, 11.37], [-5.04, 5.76, 11.75], [-6.72, 4.3, 12.13], [-1.69, 6.26, 13.99], [-3.37, 8.6, 13.99], [-6.71, 4.31, 15.82], [-5.06, 5.78, 16.24], [-3.36, 7.22, 16.62], [-8.41, 5.1, 18.36], [-1.59, 8.68, 18.36], [-3.36, 4.28, 6.98], [-1.69, 5.65, 7.21], [-0.0, 7.15, 7.66], [-5.04, 5.21, 9.54], [-3.36, 2.88, 9.48], [-0.0, 7.23, 11.37], [-1.68, 5.76, 11.75], [-3.36, 4.3, 12.13], [1.68, 6.27, 14.0], [-5.04, 2.84, 13.97], [-3.4, 4.29, 15.87], [-1.7, 5.72, 16.22], [-0.02, 7.21, 16.55], [-5.13, 5.4, 18.51], [-3.56, 2.79, 18.66], [3.36, 4.28, 6.98], [-6.73, 11.42, 7.21], [-10.09, 7.15, 7.66], [1.68, 5.21, 9.54], [-8.4, 8.64, 9.48], [-10.08, 7.23, 11.37], [0.0, 0.0, 11.75], [3.36, 4.3, 12.13], [-8.41, 6.27, 13.99], [1.69, 2.85, 14.0], [3.36, 4.32, 15.88], [-0.01, 0.02, 16.26], [-10.07, 7.23, 16.6], [1.65, 5.45, 18.5], [-8.57, 8.76, 18.57], [-0.0, 4.28, 6.98], [1.67, 5.65, 7.21], [-1.68, 1.39, 7.66], [-1.68, 5.21, 9.54], [0.0, 2.88, 9.48], [-1.68, 1.46, 11.37], [1.68, 5.76, 11.75], [0.0, 4.3, 12.13], [-0.0, 0.52, 14.0], [-1.69, 2.85, 14.0], [0.02, 4.28, 15.87], [1.69, 5.78, 16.24], [-1.67, 1.52, 16.67], [-1.65, 5.03, 18.41], [0.23, 2.82, 18.67], [-3.36, 6.51, 31.48], [-6.16, 6.5, 30.82], [-4.62, 5.06, 29.56], [-4.9, 7.94, 28.35], [-7.7, 7.94, 27.22], [-6.16, 6.5, 26.2], [-3.36, 6.5, 25.04], [-6.15, 6.44, 23.89], [-4.74, 4.86, 22.54], [-4.83, 7.62, 21.75], [-7.07, 9.01, 20.5], [-7.08, 7.02, 19.4], [-0.28, 3.63, 31.48], [-3.08, 3.62, 30.82], [-1.53, 2.18, 29.56], [-1.82, 5.06, 28.35], [-4.62, 5.06, 27.22], [-3.08, 3.62, 26.2], [-0.28, 3.62, 25.04], [-3.11, 3.66, 23.9], [-1.44, 2.33, 22.73], [-1.79, 5.39, 21.93], [-5.73, 3.58, 20.52], [-3.63, 4.64, 20.37], [-8.96, 6.51, 31.48], [0.0, 0.74, 30.82], [-10.22, 5.06, 29.56], [1.26, 2.18, 28.35], [-1.54, 2.18, 27.22], [0.0, 0.74, 26.2], [-8.96, 6.5, 25.04], [-0.01, 0.76, 23.85], [-5.26, 10.7, 22.87], [1.27, 2.23, 21.67], [-1.55, 3.2, 20.43], [-1.6, 1.23, 19.43], [-5.88, 3.63, 31.48], [-3.64, 9.38, 30.82], [-2.09, 7.94, 29.56], [-7.42, 5.06, 28.35], [-10.22, 5.06, 27.22], [-3.64, 9.38, 26.2], [-5.88, 3.62, 25.04], [-3.6, 9.26, 23.85], [-1.94, 8.18, 22.39], [-7.59, 5.32, 21.76], [-9.77, 6.89, 19.47], [-5.06, 10.38, 20.51], [2.24, 6.51, 31.48], [-0.56, 6.5, 30.82], [0.99, 5.06, 29.56], [-4.34, 2.18, 28.35], [-2.1, 7.94, 27.22], [-0.56, 6.5, 26.2], [2.24, 6.5, 25.04], [-0.57, 6.67, 23.89], [0.97, 4.98, 22.85], [-3.99, 1.96, 21.71], [-3.02, 8.97, 20.25], [-3.07, 6.88, 19.37], [-6.44, 9.39, 31.48], [2.52, 3.62, 30.82], [-7.7, 7.94, 29.56], [3.78, 5.06, 28.35], [0.98, 5.06, 27.22], [2.52, 3.62, 26.2], [-6.44, 9.39, 25.04], [2.55, 3.55, 23.89], [-7.58, 8.08, 22.69], [3.69, 5.22, 21.71], [-0.41, 7.02, 19.52], [0.41, 4.71, 20.5]], "largest_force_eV_per_A": 0.067}, "notes_on_the_results": {"warnings": ["The joined cell has rearranged, moving an atom of Ni in ThNi₂ by 2.6 Å, and another search could end elsewhere.", "The crystals have begun to react or mix, and the values include that. These atoms have lost at least half of their shortest bonds to their own crystal, and are bonded to the other: 1 Ni of ThNi₂ (from Ni to Al).", "Alone, the slab of ThNi₂ has rearranged, moving an atom of Ni by 2.5 Å. Its bare levels are that slab's, and the work is measured against it."]}, "run_times": ["structure search with the learned potential PET-MAD and D3 (147 atoms): 419 s on 16 vCPUs (Intel Xeon).", "r²SCAN+rVV10 relaxation of a slab in our DFT code, 7 runs (72 to 147 atoms): 87 to 565 s each on 16 vCPUs (AMD EPYC).", "r²SCAN+rVV10 single point of a slab in our DFT code, 6 runs (72 to 147 atoms): 76 to 620 s each on 16 vCPUs (AMD EPYC, Intel Xeon).", "r²SCAN+rVV10 single point of a slab in our DFT code (147 atoms): 237 s on 60 vCPUs (AMD EPYC).", "r²SCAN+rVV10 single point of a slab in our DFT code, with no result as it stopped with an error, 2 runs: 444 to 518 s each on 16 vCPUs (AMD EPYC)."]}